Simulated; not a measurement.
{"formula": "PtAu6In", "space_group": "Amm2", "property": "plasma frequency and Fermi velocity", "method": {"name": "r²SCAN", "program": "The DFT code and BoltzTraP2 26.3.1", "known_error": "In our tests on 28 metals, its plasma frequencies missed the measured ones by 13% in the median and were mostly too high, most of all in the magnets Fe and FeSn, at 1.7 and 2.6 times the measured."}, "notes": ["BoltzTraP2 interpolated the bands from 1744 irreducible k-points. The sums over the Fermi surface are at 300 K, without spin–orbit coupling. The plasma frequency is Drude's, unscreened. All electrons are taken to have one mean free path λ, which isn't calculated. Correlations that make electrons heavier are left out."], "values": {"plasma_frequency_eV": 6.47, "rms_fermi_velocity_1e5_m_per_s": 9.0, "resistivity_times_mean_free_path_1e-16_ohm_m2": 11.9, "lowest_plasma_frequency_eV": 5.29, "highest_plasma_frequency_eV": 7.66, "resistivity_times_mean_free_path_along_best_axis_1e-16_ohm_m2": 9.66, "resistivity_times_mean_free_path_along_worst_axis_1e-16_ohm_m2": 15.7}, "structure": {"cell": {"a": 4.821, "b": 5.857, "c": 9.949}, "sites": [["Pt", "2a", 0, 0, 0], ["Au", "2a", 0, 0, 0.4943], ["Au", "2b", 0.5, 0, 0.6558], ["Au", "4d", 0, 0.2462, 0.7471], ["Au", "4e", 0.5, 0.2497, 0.4048], ["In", "2b", 0.5, 0, 0.1503]], "relaxed_in": "r²SCAN", "starting_structure": "a calculated one from the Alexandria database"}, "ground_state": {"method": "r²SCAN", "program": "dft", "energy_above_hull_meV_per_atom": 65, "magnetic_order": "none"}, "notes_on_the_results": {"notes": ["The plasma frequency is 7.66 eV along a, 6.24 along b and 5.29 along c, with a root mean square of 6.47. On their own k-mesh, these sums have 0.35 states per eV and atom at the Fermi level.", "The resistivity times λ is 9.66 × 10⁻¹⁶ Ω m² along a, 11.7 along b and 15.7 along c, with a harmonic mean of 11.9."]}, "run_times": {"this_property": ["r²SCAN single point with band energies (8 atoms, 336 k-points, bands at 92 k-points): 46 s on 4 vCPUs (Intel Xeon).", "r²SCAN single point with band energies, 7 runs (8 atoms, 336 k-points): from 14 s (bands at 320 k-points) to 1.7 min (bands at 625 k-points) on 16 vCPUs, summing to 4.9 min.", "BoltzTraP2, band interpolation and Boltzmann transport, 4 runs (8 atoms, 4 bands): from 6 s (266 irreducible k-points) to 13 s (1,744 irreducible k-points) on 4 vCPUs (AMD EPYC), summing to 35 s.", "Together these used 84 vCPU-minutes."]}}